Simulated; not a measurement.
{"material": "CoAl(110) on Sc-ended ScB₂(0001) (aluminium diboride structure)", "family": "metal films on borides", "design": {"metal": "CoAl(110)", "substrate": "ScB2(0001):Sc"}, "interface": "CoAl(110) on Sc-ended ScB₂(0001) (aluminium diboride structure)", "metal_structure": "caesium chloride", "model": "A clean film on a clean face, at 0 K. It is strained to a common cell with at least six of its atoms to a layer, and never to a smaller one or a multiple of that, even where the two lattices match, so it usually meets the face at many different sites. The work of adhesion is the work to part them, or twice the metal's surface energy if that is less. The contact angle follows from it by the Young–Dupré equation.", "method": "r²SCAN+rVV10 with PAW at 450 eV, in the DFT code. The learned potential PET-MAD searched for the face's reconstruction and the film's placing, and DFT relaxed the lowest that it found, with the ceramic's lower half held and the film's outer layers rigid. There is no dipole correction. Each material's crystal and surface energy, and an insulator's band edges, were calculated once beforehand, and aren't among this design's timed runs.", "check_against_measurements": {"summary": "The work of adhesion was compared with published wetting, mostly read at second hand (Samsonov 1973, Passerone 2006 and 2007, and others). Nearly all is of liquid drops, whose works were divided by 0.78, the median ratio of the liquids' measured tensions to the calculated surface energies. On 18 pairs, changes were 1.21 J/m² off, against 1.36 for predicting none. All 18 were calculated to wet fully, though 13 were measured at over 90°, perhaps on oxidised faces. Each value is then twice the metal's surface energy, whatever the substrate. With one disputed pair, Cu on TiB₂, the method is no better than predicting no change. The height is unchecked. Those pairs are all on TiB₂, ZrB₂ and HfB₂, so the other borides are unchecked, as are films of Sb, Bi and compounds.", "properties": {"work of adhesion": {"bar": "missed, with an error in a change of 1.21 J/m² where at most 0.45 was allowed, and 55% of signs right where 80% were needed", "least_change_taken_as_resolved": "1.3 J/m²"}}}, "warnings": ["This face's ending names its highest atoms, or an ionic crystal's highest cation, which needn't make up its whole outer plane.", "The film is perfectly ordered, and none of its elements is let gather at a face. Its contact angle is only formal."], "work_of_adhesion_J_per_m2": 3.75, "work_to_part_J_per_m2": 3.75, "work_to_part_before_sides_relax_J_per_m2": 4.02, "work_to_part_by_PET_MAD_J_per_m2": 3.42, "given_back_as_sides_relax_J_per_m2": {"film": 0.24, "ceramic": 0.03}, "contact_angle_degrees": 66, "metal_surface_energy_J_per_m2": 2.67, "ceramic_surface_energy_mean_of_both_faces_J_per_m2": 3.67, "first_layer_above_highest_ceramic_atom_angstrom": 2.42, "first_layer_to_nearest_ceramic_atom": {"Al–B": {"least_angstrom": 4.12, "mean_angstrom": 4.21, "film_atoms": 4, "film_atoms_near_the_least": 4, "near_means_within_angstrom": 0.35}, "Al–Sc": {"least_angstrom": 2.78, "mean_angstrom": 2.86, "film_atoms": 4, "film_atoms_near_the_least": 4, "near_means_within_angstrom": 0.35}, "Co–B": {"least_angstrom": 4.09, "mean_angstrom": 4.23, "film_atoms": 4, "film_atoms_near_the_least": 4, "near_means_within_angstrom": 0.35}, "Co–Sc": {"least_angstrom": 2.49, "mean_angstrom": 2.59, "film_atoms": 4, "film_atoms_near_the_least": 4, "near_means_within_angstrom": 0.35}}, "in_the_top_angstrom_of_a_cell_of_the_bare_face": "1 Sc", "area_angstrom2": 42.7, "film_principal_strains": [-0.0152, -0.0351], "angle_as_laid_between_film_shortest_in_plane_bond_and_face_shortest_repeat_degrees": 25.3, "k_mesh": [5, 3, 1], "crystals": ["ScB₂ is indexed in P6/mmm, with a = 3.139 Å, c = 3.518 Å, as DFT relaxed it. It started from the Crystallography Open Database's entry 1510831, which PET-MAD relaxed first.", "CoAl is indexed in Pm-3m, with a = 2.818 Å, as DFT relaxed it. It started from the Materials Project's entry mp-284, which PET-MAD relaxed first."], "structure_relaxed_by_PET_MAD": {"cell_angstrom": [[0.0, 5.438, 0.0], [-7.849, 2.719, 0.0], [0.0, 0.0, 28.188]], "elements": ["B", "B", "B", "B", "B", "B", "B", "B", "B", "B", "Sc", "Sc", "Sc", "Sc", "Sc", "B", "B", "B", "B", "B", "B", "B", "B", "B", "B", "Sc", "Sc", "Sc", "Sc", "Sc", "B", "B", "B", "B", "B", "B", "B", "B", "B", "B", "Sc", "Sc", "Sc", "Sc", "Sc", "Al", "Al", "Al", "Al", "Co", "Co", "Co", "Co", "Al", "Al", "Al", "Al", "Co", "Co", "Co", "Co", "Al", "Al", "Al", "Al", "Co", "Co", "Co", "Co", "Al", "Al", "Al", "Al", "Co", "Co", "Co", "Co"], "positions_angstrom": [[-4.713, 4.531, 5.5], [-6.283, 7.249, 5.5], [-0.004, 1.812, 5.5], [-1.574, 4.531, 5.5], [-3.143, 1.812, 5.5], [-3.14, 3.622, 5.5], [-4.71, 6.34, 5.5], [-6.279, 3.622, 5.5], [-0.0, 3.622, 5.5], [-1.57, 0.903, 5.5], [-4.711, 2.717, 7.097], [-6.28, 5.436, 7.097], [-0.002, 5.436, 7.097], [-1.571, 2.717, 7.097], [-3.141, 5.436, 7.097], [-4.709, 4.531, 8.917], [-6.279, 7.25, 8.917], [0.0, 1.812, 8.917], [-1.57, 4.531, 8.917], [-3.139, 1.812, 8.917], [-3.139, 3.625, 8.917], [-4.709, 6.344, 8.917], [-6.279, 3.625, 8.917], [-0.0, 3.625, 8.917], [-1.57, 0.906, 8.917], [-4.711, 2.721, 10.673], [-6.28, 5.44, 10.671], [-0.002, 0.003, 10.67], [-1.571, 2.722, 10.673], [-3.141, 5.441, 10.67], [-4.708, 4.529, 12.458], [-6.287, 7.252, 12.46], [-7.847, 4.537, 12.465], [-1.573, 4.526, 12.457], [-3.144, 1.818, 12.465], [-3.14, 3.624, 12.467], [-4.714, 6.343, 12.451], [-6.276, 3.625, 12.455], [-0.004, 3.626, 12.461], [-1.569, 0.908, 12.445], [-4.742, 2.703, 14.208], [-6.246, 5.446, 14.183], [-0.031, 0.023, 14.168], [-1.561, 2.695, 14.229], [-3.126, 5.465, 14.152], [-3.342, 9.822, 16.693], [-3.316, 7.146, 16.632], [-7.223, 7.114, 16.671], [-7.282, 9.849, 16.655], [-1.38, 5.773, 16.544], [-1.35, 8.552, 16.704], [-5.322, 8.532, 16.664], [-5.26, 5.79, 16.599], [-1.366, 4.445, 18.671], [-1.369, 7.135, 18.644], [-5.288, 7.142, 18.65], [-5.294, 9.873, 18.662], [-3.328, 5.788, 18.716], [-3.329, 8.498, 18.706], [-7.257, 8.504, 18.713], [-7.251, 11.22, 18.708], [-3.329, 9.862, 20.695], [-3.329, 7.143, 20.695], [-7.253, 7.143, 20.695], [-7.253, 9.862, 20.695], [-1.367, 5.784, 20.695], [-1.367, 8.503, 20.695], [-5.291, 8.503, 20.695], [-5.291, 5.784, 20.695], [-1.367, 4.424, 22.688], [-1.367, 7.143, 22.688], [-5.291, 7.143, 22.688], [-5.291, 9.862, 22.688], [-3.329, 5.784, 22.688], [-3.329, 8.503, 22.688], [-7.253, 8.503, 22.688], [-7.253, 11.221, 22.688]]}, "structure_relaxed_by_DFT": {"cell_angstrom": [[0.0, 5.438, 0.0], [-7.849, 2.719, 0.0], [0.0, 0.0, 28.188]], "elements": ["B", "B", "B", "B", "B", "B", "B", "B", "B", "B", "Sc", "Sc", "Sc", "Sc", "Sc", "B", "B", "B", "B", "B", "B", "B", "B", "B", "B", "Sc", "Sc", "Sc", "Sc", "Sc", "B", "B", "B", "B", "B", "B", "B", "B", "B", "B", "Sc", "Sc", "Sc", "Sc", "Sc", "Al", "Al", "Al", "Al", "Co", "Co", "Co", "Co", "Al", "Al", "Al", "Al", "Co", "Co", "Co", "Co", "Al", "Al", "Al", "Al", "Co", "Co", "Co", "Co", "Al", "Al", "Al", "Al", "Co", "Co", "Co", "Co"], "positions_angstrom": [[-4.713, 4.531, 5.5], [-6.283, 7.249, 5.5], [-0.004, 1.812, 5.5], [-1.574, 4.531, 5.5], [-3.143, 1.812, 5.5], [-3.14, 3.622, 5.5], [-4.71, 6.34, 5.5], [-6.279, 3.622, 5.5], [-0.0, 3.622, 5.5], [-1.57, 0.903, 5.5], [-4.711, 2.717, 7.097], [-6.28, 5.436, 7.097], [-0.002, 5.436, 7.097], [-1.571, 2.717, 7.097], [-3.141, 5.436, 7.097], [-4.709, 4.531, 8.917], [-6.279, 7.25, 8.917], [0.0, 1.812, 8.917], [-1.57, 4.531, 8.917], [-3.139, 1.812, 8.917], [-3.139, 3.625, 8.917], [-4.709, 6.344, 8.917], [-6.279, 3.625, 8.917], [0.0, 3.625, 8.917], [-1.57, 0.906, 8.917], [-4.71, 2.718, 10.65], [-6.278, 5.437, 10.65], [0.0, 0.001, 10.649], [-1.57, 2.716, 10.649], [-3.139, 5.438, 10.646], [-4.708, 4.528, 12.432], [-6.281, 7.25, 12.438], [-7.845, 4.533, 12.447], [-1.569, 4.524, 12.424], [-3.14, 1.813, 12.454], [-3.139, 3.625, 12.464], [-4.712, 6.343, 12.425], [-6.275, 3.626, 12.44], [-0.003, 3.624, 12.453], [-1.569, 0.903, 12.419], [-4.742, 2.71, 14.147], [-6.241, 5.448, 14.132], [-0.031, 0.019, 14.113], [-1.556, 2.69, 14.154], [-3.125, 5.46, 14.096], [-3.347, 9.827, 16.648], [-3.32, 7.144, 16.568], [-7.223, 7.116, 16.624], [-7.286, 9.848, 16.594], [-1.382, 5.776, 16.464], [-1.357, 8.557, 16.602], [-5.322, 8.536, 16.569], [-5.266, 5.792, 16.513], [-1.368, 4.441, 18.595], [-1.37, 7.134, 18.566], [-5.291, 7.141, 18.574], [-5.294, 9.87, 18.586], [-3.328, 5.788, 18.64], [-3.331, 8.495, 18.625], [-7.26, 8.502, 18.636], [-7.251, 11.216, 18.631], [-3.33, 9.861, 20.626], [-3.33, 7.142, 20.626], [-7.254, 7.142, 20.626], [-7.254, 9.861, 20.626], [-1.368, 5.783, 20.626], [-1.368, 8.502, 20.626], [-5.292, 8.502, 20.626], [-5.292, 5.783, 20.626], [-1.368, 4.423, 22.619], [-1.368, 7.142, 22.619], [-5.292, 7.142, 22.619], [-5.292, 9.861, 22.619], [-3.33, 5.783, 22.619], [-3.33, 8.502, 22.619], [-7.254, 8.502, 22.619], [-7.254, 11.22, 22.619]]}, "run_times": ["search of a film's placings with PET-MAD (77 atoms): 18 s on 16 vCPUs (AMD EPYC).", "r²SCAN+rVV10 relaxation of a slab, 5 runs (32 to 77 atoms): 60 to 190 s each on 16 vCPUs (AMD EPYC, Intel Xeon)."]}